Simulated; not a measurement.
{"formula": "CaMg2NpO6", "space_group": "R3", "property": "magnetic ground state among collinear orders", "method": {"name": "r²SCAN+U (U = 1 eV on Np)", "program": "dft", "known_error": "Our tests don't give its error for the magnetic order of a compound of Np or Pu, and it can choose the wrong order, or give one to a crystal that really has none."}, "notes": ["The moments are spins alone, and a site's is that within a sphere whose radius is about 0.4 of its atom's shortest bond.", "A label such as O1 counts that element's sites, in the structure's order.", "The values with spin–orbit coupling rest on a further run, with no atom moved and the spins started along c. All the others leave it out. A small change in an actinide's spin doesn't show that the coupling matters little.", "The moments on neptunium are the spins alone, without the orbital moment, which opposes the spin and is usually as large or larger. The real moments on neptunium, and their order, may be quite different, or they may vanish.", "With spin–orbit coupling a gap in r²SCAN+U is usually too narrow, so it needn't be nearer the real one than the gap without."], "caution": "Some of these results are doubtful; see the notes after them.", "values": {"magnetic_order": "ferromagnetic", "kind_of_order_is_decided_in_this_method": true, "net_moment_μB_per_formula_unit": 1.0, "magnetisation_T": 0.094, "site_moments_μB": {"Np": 1.08, "O1": -0.05, "O2": -0.06}, "with_spin_orbit": {"sizes_of_spin_moments_μB": {"Np": 0.99}, "net_spin_moment_μB_per_formula_unit": 0.95}, "without_it_on_the_same_k_points": {"sizes_of_spin_moments_μB": {"Np": 1.08}, "net_spin_moment_μB_per_formula_unit": 1.0}, "list_of_orders": [{"order": "parallel spins", "energy_meV_per_magnetic_atom": 0}, {"order": "spins opposed in none of the Np–Np pairs at 5.43 Å and all at 5.78 Å", "energy_meV_per_magnetic_atom": 0.6}, {"order": "spins opposed in 2/3 of the Np–Np pairs at 5.43 Å and 1/3 at 5.78 Å", "energy_meV_per_magnetic_atom": 0.9}, {"order": "spins opposed in 2/3 of the Np–Np pairs at 5.43 Å and 2/3 at 5.78 Å", "energy_meV_per_magnetic_atom": 1.1}]}, "structure": {"cell": {"a": 5.429, "c": 14.565}, "sites": [["Ca", "3a", 0, 0, 0], ["Mg", "3a", 0, 0, 0.2095], ["Mg", "3a", 0, 0, 0.7221], ["Np", "3a", 0, 0, 0.515], ["O", "9b", -0.0024, 0.3171, 0.1157], ["O", "9b", 0.0679, 0.7055, 0.2741]], "relaxed_in": "r²SCAN+U (U = 1 eV on Np)", "starting_structure": "a calculated one from the Alexandria database"}, "ground_state": {"method": "r²SCAN+U", "program": "dft", "energy_above_hull_meV_per_atom": 63}, "notes_on_the_results": {"notes": ["By their coarse meshes of k-points, the list's energies can be several meV off.", "This is the lowest state found from five collinear starts. The list's distances and energies, per Np, are from rougher runs with fewer k-points, on the structure relaxed from parallel spins. With the full k-points, and relaxed only where that promised a gain, the best other state lies 0.6 meV per Np higher. The list leaves out the state without moments, which lies at +900.", "The electrons with a U may settle in several states, and this is the lowest that a search found in this cell."]}}